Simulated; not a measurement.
{"fragment": "SiHCl2", "formula": "SiHCl2", "face": "TiSi(210)", "about": "Part of a network of reactions for the thermal atomic layer deposition of TiSi on itself. The slab was cut from the crystal at rev-vdW-DF2's lattice (a = 6.520, b = 3.632, c = 4.994 Å), and is 8.2 Å thick, with its lowest 56% of atoms held and Si outermost. In rev-vdW-DF2 it had the lowest surface energy of 38 endings of 9 low-index faces that aren't polar, each in its smallest cell, at chemical potentials midway between those of the film's equilibria with its two neighbouring solids. In rev-vdW-DF2's tests of this slab with Cl, CO and an adatom, a finer k-mesh than the energies' moved an energy of adsorption by up to 0.005 eV (0.3%), a wider cell (where the site was the same) by 0.006 eV (0.4%), and more held layers by 0.03 eV (1.6%), where the percentages are of those energies' mean size.", "method": "Plane-wave PAW DFT. rev-vdW-DF2 made the structures and vibrations, from starts that learned potentials proposed, and r²SCAN+rVV10, optB88-vdW and RPBE are single points on those structures. optB88-vdW is close kin to rev-vdW-DF2, so their agreement shows little, and RPBE has no dispersion, so it binds large fragments too weakly. A star marks what is adsorbed. Each fragment is alone in its cell on a clean face, where a film that grows is crowded and rough. Energies are electronic, with no zero-point energy unless they say so. The slab is Ti32Si32, with its lowest 36 atoms held, in a cell of 0.97 nm² by 25 Å, with a dipole correction. Its k-mesh is 2×2 shifted for structures and 3×3 shifted for energies, which are extrapolated from a Gaussian smearing of 0.2 eV. Each energy had a search for lower electronic states. rev-vdW-DF2's also tested for a magnet, and the other methods have spin only where it found one. Free molecules and solids were relaxed in rev-vdW-DF2 too, in cells and meshes of their own, and each method has one cutoff for them and the slab. Atoms count as bonded within 1.22 times the sum of their covalent radii plus 0.1 Å, and hollows of different stacking aren't told apart. Wavenumbers are with the slab held still, so by the reduced mass the stretch of a bond to one of its atoms is too low, by up to about half where that atom is much the lighter.", "search": "The learned potential PET-MAD relaxed 112 starts, which were made by docking it at random sites. It then tried 64 changes to the lowest. Another learned potential relaxed 144 more starts. DFT relaxed 4 of the proposed structures.", "known_errors": ["Against 9 binding energies of H, O and small molecules on Ru, Rh and Ir, derived from measurements, the mean absolute error was 0.33 eV (29% of the mean size) in rev-vdW-DF2, 0.49 (43%) in r²SCAN+rVV10, 0.33 (29%) in optB88-vdW and 0.29 (25%) in RPBE. In rev-vdW-DF2, all of them were too strong. RPBE's error is mostly that of NH₃ and two alkanes, which it binds too weakly or not at all. In rev-vdW-DF2, 7 differences between them of over 0.2 eV (0.61 on average) were 25% off, and 100% had the right sign. So rev-vdW-DF2 missed our pass mark (0.2 eV and 25%, with differences under 50% off and 85% right in sign). Trends between faces are barely tested. No measured case had a halogen, a precursor or a large ligand, or was on Mo or a compound.", "A random 75 early fragments were searched again, about three times as hard and from another seed. In rev-vdW-DF2 that found a state over 0.1 eV lower (3% of a mean formation energy) in 6 of them, by at most 0.8 eV. The larger ones among them had had about 50 to 65 starts on PET-MAD, where later ones have 112."], "first_starts_that_became_something_else_on_PET-MAD": {"SiHCl* + Cl*": 9}, "formation_energy_eV": {"reaction": "2 HCl(g) + SiH4(g) → SiHCl2* + 2.5 H2(g)", "rev-vdW-DF2": -3.04, "r²SCAN+rVV10": -3.01, "optB88-vdW": -3.07, "RPBE": -1.87, "range": "1.20 eV, 44% of their mean size (0.06 eV without RPBE)", "signs": "agree"}, "in_rev-vdW-DF2": {"bonded": "Cl to 1 Ti (×2); Si to 1 Ti", "bonds_to_the_slab_Å": {"Cl1–Ti(s)": [2.61], "Si2–Ti(s)": [2.49], "Cl4–Ti(s)": [2.51]}, "own_bonds_Å": {"Cl1–Si2": 2.26, "Si2–H3": 1.5, "Si2–Cl4": 2.28}, "bader_charge_e": -0.71, "bader_charges_e": {"Cl1": -0.71, "Si2": 1.32, "H3": -0.61, "Cl4": -0.7}, "work_function_eV": {"clean": 4.59, "with_it": 4.82}, "d_band_centre_of_the_bonded_atoms_when_clean_eV": 1.03, "largest_move_of_a_slab_atom_Å": 0.22, "wavenumbers_cm-1": "68 83 90 155 159 176 239 298 329 677 691 2073", "poses_and_their_eV_above_it_on_the_structures_mesh": [["Cl to 1 Ti (×2); Si to 1 Ti", 0.0], ["Cl to 1 Ti; Si to 2 Si and 2 Ti; H to 1 Ti", 0.2], ["Cl to 1 Ti; Si to 1 Si and 2 Ti; H to 1 Ti", 0.25], ["Cl to 1 Ti (×2); Si to 1 Si and 1 Ti", 0.31]], "structure_Å": "Cl1 0.00 0.00 2.25; Si2 0.28 2.14 1.57; H3 0.95 2.63 2.82; Cl4 -1.78 2.88 2.19; Ti(s) 0.27 -0.73 -0.24; Ti(s) 0.87 2.39 -0.83; Ti(s) -1.95 3.62 -0.20"}, "run_times": ["a search for a fragment's poses with the learned potential PET-MAD (68 atoms): 231 s on 16 vCPUs (AMD EPYC).", "relaxations with a learned potential, and not DFT (68 atoms): 14 s on one shared H100.", "rev-vdW-DF2 relaxation of a slab, 5 runs (64 to 68 atoms): 39 to 123 s each on 16 vCPUs (AMD EPYC, Intel Xeon).", "rev-vdW-DF2 single point on a slab, with a search for lower electronic states, 3 runs (64 to 68 atoms): 60 to 227 s each on 16 vCPUs (AMD EPYC, Intel Xeon).", "r²SCAN+rVV10 single point on a slab, with a search for lower electronic states, 2 runs (64 to 68 atoms): 227 to 346 s each on 16 vCPUs (Intel Xeon).", "optB88-vdW single point on a slab, with a search for lower electronic states, 2 runs (64 to 68 atoms): 40 to 72 s each on 16 vCPUs (Intel Xeon).", "RPBE single point on a slab, with a search for lower electronic states, 2 runs (64 to 68 atoms): 32 to 70 s each on 16 vCPUs (Intel Xeon).", "rev-vdW-DF2 force constants of an adsorbate by finite differences in the DFT code (68 atoms): 171 s on 16 vCPUs (AMD EPYC)."]}